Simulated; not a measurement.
{"film": "Rh", "face": "Rh(111)", "precursor": "Rh(EtCp)(cod)", "co_reactants": ["H2O2"], "abbreviations": {"EtCpH": "1-ethylcyclopentadiene, C7H10", "EtCp": "ethylcyclopentadienyl, C7H9", "cod": "1,5-cyclooctadiene, C8H12"}, "about": "A calculated cycle of thermal atomic layer deposition (ALD), in growth on one face of the film itself, so it says nothing of nucleation on another material. Its values are calculated, and use a measurement only where they say so. The precursor and the process may never have been tried, and volatility wasn't calculated. * marks an adsorbed species, (g) a gas and (s) a solid. Formulas show which atoms are joined, and no multiple bonds.", "caveat": "In rev-vdW-DF2's tests of this slab with Cl, CO and an adatom, a finer k-mesh than the energies' moved an energy of adsorption by up to 0.01 eV (0.6%), a wider cell (where the site was the same) by 0.04 eV (2.1%), and more held layers by 0.06 eV (3.0%), where the percentages are of those energies' mean size. The clean slab has no moment in rev-vdW-DF2, but r²SCAN+rVV10 has a magnetic state that is 3 meV an atom lower, which isn't used.", "series": ["Thermal ALD on Rh(111) with H2O2, in which the metal's precursor changes", "Thermal ALD on Rh(111) from Rh(EtCp)(cod), in which the co-reactant changes", "Thermal ALD from Rh(EtCp)(cod) and H2O2, in which the film or its face changes"], "conditions": "Rh(EtCp)(cod) at 10 Pa for 2 s, then H2O2 at 100 Pa for 10 s, each followed by 5 s in vacuum.", "method": {"slab": "The slab was cut from the crystal at rev-vdW-DF2's lattice (a = 3.811 Å), and is 6.6 Å thick, with its lowest 50% of atoms held.", "dft": "Plane-wave PAW DFT in our DFT code. Each adsorbed fragment and each step was calculated alone on a slab about 11 to 14 Å wide. Learned potentials proposed poses and paths, and rev-vdW-DF2 gave the structures and the adsorbates' harmonic vibrations. r²SCAN+rVV10, optB88-vdW and RPBE are single points on those. optB88-vdW is close kin to rev-vdW-DF2, so their agreement shows little. RPBE has no dispersion, and can leave a molecule unbound on those structures, which acts as a false barrier to its landing, so its kinetics means little for bulky precursors.", "network": "The steps were listed by rule: the loss of each ligand, the scissions of small fragments, chosen transfers of H and of ligands, and the ways to volatile products. A step outside that list may be faster. A metal complex or silane that any of our cycles doses is taken only in the pose in which it lands, even where a step makes it on the face. Some have a form that is lower by 0.2 to about 2 eV, so such a step can be far too slow. A larger ligand breaks down only by the one or two routes that a rough search with the learned potential PET-MAD found easiest, and takes H in one order. That choice matters: for one Ru precursor, adding other cycles' carbon fragments cut the growth 7 to 600 times, and the precursor's own deposition thousands of times.", "rates": "Harmonic transition-state theory, on the adsorbates' own modes less a saddle's lowest, with those under 50 cm⁻¹ raised to that, and ideal gases with their full entropy. There's no tunnelling, and equivalent paths count once. Diffusion and a molecule's landing in its adsorbed state are assumed to have no barrier. An atom joins or leaves a solid, with no barrier, as a bare adatom. On a flat face a lone one usually lies well above the solid, so the last ligand may leave more easily at a real step or island. A metal atom can also do so with one of the face's O, as at a kink, and in a further run with one halogen. Either can give etching, which may or may not be real. Where DFT's layers of a compound film's own elements, or of Al or Zn, gather into islands, atoms also pass straight between those and the solids, which can speed etching as well as growth, though a step's values are a lone adatom's. Other atoms first have to leave theirs.", "simulation": "Our own mean-field rate equations, with 15 sites a nm² and nothing fitted to measurements, ran from the clean face for up to 100 cycles. Residues can go on building up for thousands, so even a growth that isn't marked as still changing may later fall, or stop. By-products never return, one with a metal, Si or B but no C or H leaves no faster than its vapour pressure in that functional allows (where it isn't also a reactant, and the calculated solids and 100 Pa of O2 can make it up; RPBE's is often many powers of ten above the others', and can give false etching), and the face keeps its structure. In a cycle, residues stay on top and block the face, and a solid that their chemical potentials favour is only noted. The precursor was also run by itself, on the steps that all its cycles on this face share, and once more with its metal's carbides, nitrides, oxides and phosphides free to grow and one atomic layer of the film within reach. Any carbon of its own can also become graphite, with no barrier, in a third such run, and in no other. In those three its own O, and its N except on a nitride, are crowded as its other fragments are. No other solid has a surface of its own, so the model can miss the growth of an oxide that ends a real window. The cycles ended sooner only where they repeated exactly, or were very slow to integrate. Any others are marked as still changing if their deposit varied by over 5% plus 0.005 atoms a nm² in the last 30, unless they swing. A swing's mean can depend on the time steps. Bare foreign adatoms that are under 1e-20 a site name no solid, unless the face also holds islands of them, or bare carbon chains.", "crowding": "A fragment's binding weakens as in DFT's layers of it, or of one with the same two or more atoms other than H, and steeply beyond the densest, which a small cell can make too sharp for a large ligand. Any other, and NH3, is raised by the layer's spreading pressure times its van der Waals footprint, and if it's volatile by at most its binding. Any attraction in DFT's layers is left out, unless single atoms gather into islands. A gas with a calculated vapour pressure counts as volatile above 1e-4 Pa, a sharp switch that can itself start or stop the growth. Only this cycle's own layers lend their curves, so another cycle on this face may crowd the same fragment differently. A molecule that may lie on top of the layer takes almost no room, so one that evaporates slowly can pile up past a layer. A metal complex's saddle is raised as its reactants are, and any other by the mean of its two sides. There are no hydrogen bonds between unlike species, so NH3 and H2O are hindered too much. In 5678 of our rev-vdW-DF2 calculations of a fragment or a saddle in a layer of another, made after this rule was chosen, the mean rise was 0.52 eV, and 0.80 eV by this rule, whose mean error was 0.50 eV (77% of the rises' mean size). 40% of those layers were of O, CO, Cl or F, and 75% on pure metals. A full layer can jam, since a step's products need their whole size in it, which can give a false lack of growth. Growth can be very sensitive to those sizes: making one residue 7% smaller cut one cycle's a hundredfold, and giving fragments that differ only in H their own sizes, in place of one, moved some onsets by over 200 K, in several functionals alike. The model also assumes that H crowds only H, that bare metal atoms crowd only each other, that a co-reactant's own O, N, halogen, Si, B, Al or Zn species crowd only each other (but for O beside a halide or oxide precursor), and that all the rest crowd each other. In DFT's layers those groups do crowd each other. The assumption stands in for a real layer's defects and for reactions on top of it, so the groups' amounts can add up to more than a real face holds. One further run has a single group. Where a layer was calculated in two cells, and its lone fragment binds more strongly in the wider one than in the narrower, that gain is left out, as is any smaller repulsion."}, "checks_against_measurements": ["This model missed our pass mark against published processes (70% of each outcome right, and temperatures within 50 K, better than guessing their median and 75% in order). So did an earlier version, whose cases guided its changes. It ran at its own doses, on flat faces, and is fitted to no case, but wasn't built blind to any. Growth counted, self-limited or not, at any temperature that the paper tried, unless one foreign solid stayed favoured. The figures are rev-vdW-DF2's. Its new cases are too few for a pass. Of 6 processes that grew the metal, it grew it in 3, but all of those are just old cases with one more dose. In 6 that grew an oxide or a nitride, it grew no metal, but nothing else either. For 7 precursors, its temperatures of decomposition were a mean 219 K from the published ones (42% of the absolute temperature; +162 K with its sign), or 120 K (23%; +40 K) if their carbon can become graphite, against 85 K for guessing their median. Many of the published ones are only upper bounds, and one is disputed. On the old cases, which are no test of the changes, it grew the metal in 19 of the 24 that did (RPBE in 4, and rev-vdW-DF2 in 2 if every adsorbate crowds every other), and wrongly in 3 of the 11 that didn't. It was off by 78 K (16%; +58 K) in 18 lowest reported temperatures of growth, against 47 K for guessing, and by 267 K (50%; +255 K) in 8 of decomposition, or 126 K (24%; +37 K) with graphite, against 86 K. Temperatures outside 50 to 650 °C count as those ends, and without graphite 9 of the 15 precursors didn't decompose below 650 °C. Most of the processes that grew the metal burn the ligands of Ru, Rh or Ir, and none confirms the model's growth from a chloride, or of a silicide or an aluminide.", "Against the tabulated enthalpies of 26 whole reactions of 12 precursors (halides, carbonyls and RuO₄), for each molecule of precursor, the mean absolute error was 1.57 eV (47% of the mean size) in rev-vdW-DF2, 1.59 (47%) in r²SCAN+rVV10, 1.94 (57%) in optB88-vdW and 1.76 (52%) in RPBE. Every one was too far uphill in every method, so the methods' spread doesn't show this error. VASP repeated three of them in all but RPBE, and was a further 0.05 to 0.36 eV uphill (2% to 13% of the error). In rev-vdW-DF2, 93 differences between them of over 0.3 eV (5.1 on average) were 15% off, and 95% had the right sign. So rev-vdW-DF2 missed our pass mark (0.5 eV and 15%). For 3 that burn two precursors' ligands, the mean absolute error was 5.53 eV (8.9% of the mean size) in rev-vdW-DF2, 4.46 (7.1%) in r²SCAN+rVV10, 5.67 (9.1%) in optB88-vdW and 4.88 (7.8%) in RPBE. So rev-vdW-DF2 missed our pass mark (the same).", "Against 15 barriers of small molecules on Ru, Rh, Ir and NiAl, derived from measurements (three are those of functionals that match molecular beams, one of them RPBE), the mean absolute error was 0.41 eV (46% of the mean size) in rev-vdW-DF2, 0.50 (55%) in r²SCAN+rVV10, 0.35 (39%) in optB88-vdW and 0.16 (18%) in RPBE. On average rev-vdW-DF2 put the 7 from the gas 0.56 eV (77%) too low, the 5 splittings on the surface 0.29 eV (31%) too low and the 3 recombinations 0.28 eV (22%) too high. In rev-vdW-DF2, 29 differences between them of over 0.2 eV (0.87 on average) were 58% off, and 86% had the right sign. So rev-vdW-DF2 missed our pass mark (0.2 eV and 25%, with differences under 50% off and 85% right in sign). RPBE met it. Trends between faces are barely tested. No measured case had a halogen, a precursor or a large ligand, or was on Mo or a silicide.", "Against 9 binding energies of H, O and small molecules on Ru, Rh and Ir, derived from measurements, the mean absolute error was 0.33 eV (29% of the mean size) in rev-vdW-DF2, 0.49 (43%) in r²SCAN+rVV10, 0.33 (29%) in optB88-vdW and 0.29 (25%) in RPBE. In rev-vdW-DF2, all of them were too strong. RPBE's error is mostly that of NH₃ and two alkanes, which it binds too weakly or not at all. In rev-vdW-DF2, 7 differences between them of over 0.2 eV (0.61 on average) were 25% off, and 100% had the right sign. So rev-vdW-DF2 missed our pass mark (0.2 eV and 25%, with differences under 50% off and 85% right in sign). Trends between faces are barely tested. No measured case had a halogen, a precursor or a large ligand, or was on Mo or a compound."], "this_network": {"fragments": 129, "steps": {"with a saddle": 218, "with no saddle on their lowest proposed path": 1, "with an estimated top": 8, "left out for want of a value": 2}, "layers": 12, "left_out": ["Rh(EtCp)(cod)* + O* → Rh(EtCp)* + cyclo[CH(O)CH2CH2CHCHCH2CH2CH]*", "CH2* + O* → CH* + OH*"]}, "how_steps_are_given": "Each functional's list is the reaction energy and the barrier (electronic, in eV), and log10 of the rate constant per second at 200, 300 and 400 °C. All are for the bare face, and count from reactants that lie apart, so crowding changes them. A rate is the constant times each reactant's coverage, and a landing's is for one site at its dose's pressure. The bonds and the prefactor are rev-vdW-DF2's, and the prefactor goes with the electronic barrier at 300 °C. The lists of fastest steps rank only scissions, chosen transfers and desorption, and not additions or most other reverse steps, which may be faster.", "cycle": {"simulation": "rev-vdW-DF2's at 325 °C", "outcome": "self-limited growth", "its last cycle's balance for each Rh atom, to two figures, without traces but with side reactions, which an endless supply of gas can make huge": "Rh(EtCp)(cod)(g) + 85 H2O2(g) → Rh(s) + 14 CO2(g) + 1.1 CO(g) + 6.6 H2(g) + 26 O2(g) + 89 H2O(g)", "route": "One closed route along that cycle's net flows, for one unit of Rh. Others run beside it, so its net reaction needn't be the balance.", "net": {"reaction": "Rh(EtCp)(cod)(g) + 81/2 H2O2(g) → Rh(s) + 15 CO2(g) + 51 H2O(g)", "electronic energy, and free energy at 200, 300 and 400 °C with each gas at 1 bar, in eV": {"rev-vdW-DF2": [-124.59, -141.56, -144.91, -148.17], "r²SCAN+rVV10": [-129.01, -145.99, -149.34, -152.59], "optB88-vdW": [-124.42, -141.39, -144.74, -148.0], "RPBE": [-128.48, -145.46, -148.81, -152.06]}, "agreement": "The functionals agree on the sign at 300 °C, where they differ by up to 4.60 eV, or 3% of its mean size.", "by_other_methods": {"about": "Enthalpy at 298 K, partly from measurement. The gases and the solid's free atoms are in each method, in Gaussians, with rev-vdW-DF2's vibrations. The atoms condense by their elements' measured enthalpies of sublimation (CRC Handbook, 2000), and a compound forms from its elements in rev-vdW-DF2. It has no spin–orbit coupling, whose lowering of a heavy atom would put deposition further downhill. No rate or simulation uses it. Against the tabulated enthalpies of 12 reductions of gaseous halides and oxides by H₂, the mean absolute error was 0.46 eV (20% of the mean size) in ωB97M-V, 0.55 (23%) in ωB97M(2) and 0.35 (15%) in CCSD(T). So ωB97M-V missed our pass mark (0.5 eV and 15%). On the 26 reactions by which the slabs' methods were checked, the mean absolute error was 0.72 eV (21% of the mean size) in ωB97M-V, 0.85 (25%) in ωB97M(2) and 0.32 (9.4%) in CCSD(T). On the 3 that burn ligands, the mean absolute error was 1.68 eV (2.7% of the mean size) in ωB97M-V, 1.68 (2.7%) in ωB97M(2) and 0.32 (2.1%) in CCSD(T) (on the 1 that gave a value). No scored case had Rh or Ir.", "enthalpy_at_25_°C_eV": {"CCSD(T)": -133.9, "ωB97M-V": -132.02, "ωB97M(2)": -133.47}}}, "doses": [{"dose": "Rh(EtCp)(cod)", "sum": "Rh(EtCp)(cod)(g) + 7 O* → Rh(s) + CCHCHC(C)CHC* + 2 CCHCHC* + 7 H2O(g)", "steps": [{"step": "Rh(EtCp)(cod)(g) → Rh(EtCp)(cod)*", "rev-vdW-DF2": [-1.56, 0.0, 3.7, 3.6, 3.6], "r²SCAN+rVV10": [-1.96, 0.0, 3.7, 3.6, 3.6], "optB88-vdW": [-1.63, 0.0, 3.7, 3.6, 3.6], "RPBE": [0.37, 0.37, -5.2, -4.4, -3.8]}, {"step": "Rh(EtCp)(cod)* → Rh(cyclo[C(CHCH3)CHCHCHCH])(cod)* + H*", "rev-vdW-DF2": [-1.87, 0.33, 10.4, 10.8, 11.1], "r²SCAN+rVV10": [-2.1, 0.25, 11.3, 11.5, 11.7], "optB88-vdW": [-1.77, 0.48, 8.8, 9.5, 10.0], "RPBE": [-0.56, 0.69, 6.6, 7.6, 8.4], "bonds_at_the_saddle": "C–H 1.43 Å", "log10_prefactor": 13.7}, {"step": "Rh(cyclo[C(CHCH3)CHCHCHCH])(cod)* → Rh(cod)* + cyclo[C(CHCH3)CHCHCHCH]*", "rev-vdW-DF2": [-0.7, 0.05, 12.8, 12.9, 12.9], "r²SCAN+rVV10": [-0.78, 0.04, 12.9, 13.0, 13.0], "optB88-vdW": [-0.7, 0.05, 12.8, 12.9, 13.0], "RPBE": [-1.11, 0.03, 13.0, 13.1, 13.1], "bonds_at_the_saddle": "Rh–C 2.34 Å", "log10_prefactor": 13.3}, {"step": "Rh(cod)* → Rh(cyclo[CH2CH2CHCHCH2CHCHCH])* + H*", "rev-vdW-DF2": [0.12, 0.98, 3.3, 4.9, 6.0], "r²SCAN+rVV10": [0.09, 0.9, 4.1, 5.5, 6.6], "optB88-vdW": [0.18, 1.06, 2.4, 4.2, 5.4], "RPBE": [0.2, 1.36, -0.8, 1.5, 3.2], "bonds_at_the_saddle": "C–H 1.18 Å", "log10_prefactor": 13.5}, {"step": "Rh(cyclo[CH2CH2CHCHCH2CHCHCH])* → Rh* + cyclo[CH2CH2CHCHCH2CHCHCH]*", "note": "Its top is the highest of several saddles.", "rev-vdW-DF2": [0.19, 1.14, 1.4, 3.3, 4.5], "r²SCAN+rVV10": [-0.02, 1.01, 2.8, 4.4, 5.5], "optB88-vdW": [0.3, 1.21, 0.6, 2.6, 4.0], "RPBE": [1.02, 1.96, -7.3, -4.0, -1.6], "bonds_at_the_saddle": "Rh–C 2.02 Å", "log10_prefactor": 13.3}, {"step": "cyclo[CH2CH2CHCHCH2CHCHCH]* → cyclo[CH2CHCHCHCH2CHCHCH]* + H*", "rev-vdW-DF2": [0.4, 9.9, 10.5, 10.9], "r²SCAN+rVV10": [-0.5, 0.38, 10.1, 10.6, 11.0], "optB88-vdW": [-0.34, 0.5, 8.9, 9.6, 10.2], "RPBE": [-0.25, 0.55, 8.4, 9.2, 9.8], "bonds_at_the_saddle": "C–H 1.48 Å", "log10_prefactor": 14.0}, {"step": "cyclo[CH2CHCHCHCH2CHCHCH]* → cyclo[CCHCH2CHCHCHCH2CH]* + H*", "rev-vdW-DF2": [0.06, 0.55, 8.6, 9.4, 10.0], "r²SCAN+rVV10": [0.03, 0.55, 8.5, 9.3, 9.9], "optB88-vdW": [0.13, 0.62, 7.8, 8.7, 9.4], "RPBE": [0.11, 0.61, 7.9, 8.8, 9.5], "bonds_at_the_saddle": "C–H 1.62 Å", "log10_prefactor": 14.2}, {"step": "cyclo[CCHCH2CHCHCHCH2CH]* → cyclo[CCCH2CHCHCHCH2CH]* + H*", "rev-vdW-DF2": [-0.12, 0.45, 9.4, 10.1, 10.5], "r²SCAN+rVV10": [-0.14, 0.46, 9.3, 10.0, 10.4], "optB88-vdW": [-0.06, 0.51, 8.8, 9.5, 10.1], "RPBE": [-0.08, 0.5, 8.9, 9.6, 10.1], "bonds_at_the_saddle": "C–H 1.57 Å", "log10_prefactor": 14.0}, {"step": "cyclo[CCCH2CHCHCHCH2CH]* → cyclo[CCCH2CHCHCCH2CH]* + H*", "rev-vdW-DF2": [-0.08, 0.58, 8.2, 9.0, 9.6], "r²SCAN+rVV10": [-0.11, 0.59, 8.0, 8.9, 9.5], "optB88-vdW": [0.08, 0.73, 6.6, 7.7, 8.5], "RPBE": [0.13, 0.79, 6.0, 7.2, 8.1], "bonds_at_the_saddle": "C–H 1.52 Å", "log10_prefactor": 14.1}, {"step": "cyclo[CCCH2CHCHCCH2CH]* → cyclo[CCCH2CHCHCCHCH]* + H*", "rev-vdW-DF2": [-0.29, 0.53, 9.0, 9.7, 10.3], "r²SCAN+rVV10": [-0.36, 0.49, 9.4, 10.1, 10.6], "optB88-vdW": [-0.18, 0.66, 7.6, 8.6, 9.3], "RPBE": [-0.19, 0.64, 7.9, 8.8, 9.5], "bonds_at_the_saddle": "C–H 1.49 Å", "log10_prefactor": 14.4}, {"step": "cyclo[CCCH2CHCHCCHCH]* → cyclo[CCCHCHCCHCHCH]* + H*", "rev-vdW-DF2": [-0.32, 0.69, 7.0, 8.1, 8.8], "r²SCAN+rVV10": [-0.42, 0.64, 7.4, 8.4, 9.2], "optB88-vdW": [-0.28, 0.76, 6.1, 7.4, 8.3], "RPBE": [-0.28, 0.75, 6.2, 7.5, 8.3], "bonds_at_the_saddle": "C–H 1.48 Å", "log10_prefactor": 14.1}, {"step": "cyclo[CCCHCHCCHCHCH]* → CCHCHCHCCHCHC*", "rev-vdW-DF2": [-0.56, 0.98, 3.1, 4.8, 6.1], "r²SCAN+rVV10": [-0.74, 0.96, 3.2, 4.9, 6.2], "optB88-vdW": [-0.52, 1.02, 2.5, 4.4, 5.7], "RPBE": [-0.53, 1.0, 2.8, 4.6, 5.9], "bonds_at_the_saddle": "C–C 1.95 Å", "log10_prefactor": 13.4}, {"step": "cyclo[C(CHCH3)CHCHCHCH]* → cyclo[C(CHCH2)CHCHCHCH]* + H*", "rev-vdW-DF2": [-0.15, 0.6, 7.4, 8.3, 9.0], "r²SCAN+rVV10": [-0.24, 0.57, 7.7, 8.6, 9.2], "optB88-vdW": [-0.04, 0.71, 6.2, 7.4, 8.2], "RPBE": [0.04, 0.75, 5.9, 7.1, 7.9], "bonds_at_the_saddle": "C–H 1.34 Å", "log10_prefactor": 13.6}, {"step": "cyclo[C(CHCH2)CHCHCHCH]* → cyclo[C(CHCH)CHCHCHCH]* + H*", "rev-vdW-DF2": [0.0, 0.54, 8.7, 9.5, 10.0], "r²SCAN+rVV10": [-0.07, 0.51, 9.0, 9.7, 10.2], "optB88-vdW": [0.11, 0.64, 7.6, 8.5, 9.2], "RPBE": [0.12, 0.66, 7.4, 8.4, 9.1], "bonds_at_the_saddle": "C–H 1.61 Å", "log10_prefactor": 14.2}, {"step": "cyclo[C(CHCH)CHCHCHCH]* → cyclo[C(CHC)CHCHCHCH]* + H*", "rev-vdW-DF2": [0.0, 0.55, 8.5, 9.3, 9.9], "r²SCAN+rVV10": [-0.05, 0.56, 8.4, 9.3, 9.9], "optB88-vdW": [0.05, 0.62, 7.8, 8.8, 9.4], "RPBE": [0.02, 0.59, 8.0, 9.0, 9.6], "bonds_at_the_saddle": "C–H 1.59 Å", "log10_prefactor": 14.2}, {"step": "CCHCHCHCCHCHC* → CHCHCHC* + CCHCHC*", "rev-vdW-DF2": [0.26, 1.37, -0.4, 2.1, 3.9], "r²SCAN+rVV10": [0.2, 1.45, -1.3, 1.3, 3.2], "optB88-vdW": [0.35, 1.34, -0.1, 2.3, 4.1], "RPBE": [0.24, 1.23, 1.1, 3.3, 4.9], "bonds_at_the_saddle": "C–C 1.98 Å", "log10_prefactor": 14.1}, {"step": "cyclo[C(CHC)CHCHCHCH]* → CHCHCHC(CH)CHC*", "rev-vdW-DF2": [0.55, 1.17, 0.9, 3.0, 4.5], "r²SCAN+rVV10": [0.51, 1.19, 0.7, 2.8, 4.3], "optB88-vdW": [0.66, 1.26, -0.1, 2.2, 3.8], "RPBE": [0.67, 1.26, -0.1, 2.2, 3.8], "bonds_at_the_saddle": "C–C 1.99 Å", "log10_prefactor": 13.3}, {"step": "CHCHCHC(CH)CHC* → CCHCHC(CH)CHC* + H*", "rev-vdW-DF2": [-0.14, 0.44, 9.7, 10.4, 10.8], "r²SCAN+rVV10": [-0.21, 0.41, 10.0, 10.6, 11.0], "optB88-vdW": [-0.07, 0.51, 9.0, 9.8, 10.3], "RPBE": [-0.1, 0.49, 9.2, 9.9, 10.5], "bonds_at_the_saddle": "C–H 1.59 Å", "log10_prefactor": 14.2}, {"step": "CCHCHC(CH)CHC* → CCHCHC(C)CHC* + H*", "rev-vdW-DF2": [-0.15, 0.42, 10.3, 10.9, 11.3], "r²SCAN+rVV10": [-0.17, 0.44, 10.0, 10.7, 11.1], "optB88-vdW": [-0.15, 0.42, 10.2, 10.8, 11.3], "RPBE": [-0.29, 0.3, 11.5, 11.9, 12.2], "bonds_at_the_saddle": "C–H 1.59 Å", "log10_prefactor": 14.6}, {"step": "CHCHCHC* → CCHCHC* + H*", "rev-vdW-DF2": [-0.25, 0.33, 10.8, 11.2, 11.5], "r²SCAN+rVV10": [-0.31, 0.3, 11.0, 11.4, 11.7], "optB88-vdW": [-0.21, 0.38, 10.2, 10.7, 11.1], "RPBE": [-0.23, 0.36, 10.4, 10.9, 11.3], "bonds_at_the_saddle": "C–H 1.57 Å", "log10_prefactor": 14.1}, {"step": "Rh* → Rh(s)", "reaction_energy_eV": {"rev-vdW-DF2": -1.55, "r²SCAN+rVV10": -1.62, "optB88-vdW": -1.47, "RPBE": -1.36}}, {"step": "H* + O* → OH*", "times": "14", "rev-vdW-DF2": [0.29, 1.29, 0.6, 2.9, 4.5], "r²SCAN+rVV10": [0.29, 1.4, -0.6, 1.9, 3.7], "optB88-vdW": [0.25, 1.3, 0.4, 2.8, 4.4], "RPBE": [0.3, 1.27, 0.8, 3.1, 4.7], "bonds_at_the_saddle": "O–H 1.36 Å", "log10_prefactor": 14.2}, {"step": "2 OH* → H2O* + O*", "times": "7", "rev-vdW-DF2": [-0.26, 0.11, 12.1, 12.2, 12.2], "r²SCAN+rVV10": [-0.11, 0.26, 10.5, 10.9, 11.1], "optB88-vdW": [-0.26, 0.11, 12.1, 12.2, 12.2], "RPBE": [-0.53, 0.0, 13.0, 13.1, 13.1], "bonds_at_the_saddle": "O–H 1.32 Å, H–O 1.14 Å", "log10_prefactor": 13.2}, {"step": "H2O* → H2O(g)", "times": "7", "rev-vdW-DF2": [0.5, 0.5, 10.1, 10.8, 11.3], "r²SCAN+rVV10": [0.64, 0.64, 8.6, 9.6, 10.2], "optB88-vdW": [0.51, 0.51, 10.0, 10.7, 11.2], "RPBE": [0.08, 0.08, 13.0, 13.1, 13.1], "log10_prefactor": 15.2}]}, {"dose": "H2O2", "sum": "CCHCHC(C)CHC* + 2 CCHCHC* + 81/2 H2O2(g) → 15 CO2(g) + 44 H2O(g) + 7 O*", "steps": [{"step": "CCHCHC(C)CHC* → CCHCHCCHC* + C*", "rev-vdW-DF2": [0.17, 1.19, 0.7, 2.9, 4.4], "r²SCAN+rVV10": [-0.02, 1.19, 0.7, 2.8, 4.4], "optB88-vdW": [0.27, 1.19, 0.7, 2.9, 4.4], "RPBE": [0.36, 1.22, 0.4, 2.6, 4.1], "bonds_at_the_saddle": "C–C 2.33 Å", "log10_prefactor": 13.3}, {"step": "H2O2(g) → H2O2*", "times": "81/2", "rev-vdW-DF2": [-0.63, 0.0, 5.1, 5.1, 5.1], "r²SCAN+rVV10": [-0.79, 0.0, 5.1, 5.1, 5.1], "optB88-vdW": [-0.66, 0.0, 5.1, 5.1, 5.1], "RPBE": [-0.07, 0.0, 3.1, 3.1, 3.2]}, {"step": "H2O2* → 2 OH*", "times": "81/2", "rev-vdW-DF2": [-2.84, 0.04, 12.0, 12.1, 12.1], "r²SCAN+rVV10": [-3.21, 0.04, 12.0, 12.0, 12.1], "optB88-vdW": [-2.83, 0.03, 12.0, 12.1, 12.1], "RPBE": [-2.35, 0.1, 11.3, 11.5, 11.6], "bonds_at_the_saddle": "O–O 1.52 Å", "log10_prefactor": 12.4}, {"step": "2 OH* → H2O* + O*", "times": "44", "values": "as above"}, {"step": "CCHCHCCHC* + O* → CCHCHC(O)CHC*", "rev-vdW-DF2": [0.36, 1.25, 0.0, 2.3, 4.0], "r²SCAN+rVV10": [0.38, 1.45, -2.2, 0.5, 2.4], "optB88-vdW": [0.33, 1.14, 1.1, 3.2, 4.8], "RPBE": [0.3, 1.11, 1.4, 3.5, 4.9], "bonds_at_the_saddle": "C–O 2.02 Å", "log10_prefactor": 13.2}, {"step": "CCHCHC(O)CHC* → CCHCO* + CHCHC*", "rev-vdW-DF2": [0.11, 0.86, 4.7, 6.3, 7.4], "r²SCAN+rVV10": [0.06, 0.98, 3.4, 5.2, 6.5], "optB88-vdW": [0.14, 0.84, 5.0, 6.5, 7.6], "RPBE": [0.04, 0.66, 6.9, 8.1, 8.9], "bonds_at_the_saddle": "C–C 1.93 Å", "log10_prefactor": 13.9}, {"step": "CCHCHC* + O* → CCHCHCO*", "times": "2", "rev-vdW-DF2": [0.0, 1.73, -4.7, -1.5, 0.8], "r²SCAN+rVV10": [0.07, 1.94, -6.9, -3.3, -0.8], "optB88-vdW": [-0.02, 1.65, -3.8, -0.8, 1.4], "RPBE": [-0.1, 1.61, -3.4, -0.4, 1.7], "bonds_at_the_saddle": "C–O 1.89 Å", "log10_prefactor": 13.8}, {"step": "CCHCHCO* → CHCHC* + CO*", "times": "2", "rev-vdW-DF2": [0.87, 4.9, 6.5, 7.6], "r²SCAN+rVV10": [-0.47, 0.92, 4.3, 6.0, 7.2], "optB88-vdW": [-0.42, 0.87, 4.9, 6.5, 7.6], "RPBE": [-0.56, 0.68, 6.9, 8.1, 9.0], "bonds_at_the_saddle": "C–C 1.80 Å", "log10_prefactor": 14.1}, {"step": "CCHCO* → CHC* + CO*", "rev-vdW-DF2": [-0.61, 0.63, 8.0, 9.1, 9.9], "r²SCAN+rVV10": [-0.65, 0.71, 7.1, 8.4, 9.3], "optB88-vdW": [-0.57, 0.55, 8.8, 9.8, 10.5], "RPBE": [-0.71, 0.41, 10.3, 11.0, 11.6], "bonds_at_the_saddle": "C–C 2.02 Å", "log10_prefactor": 14.7}, {"step": "CHCHC* → CCHC* + H*", "times": "3", "rev-vdW-DF2": [0.23, 0.75, 6.4, 7.6, 8.4], "r²SCAN+rVV10": [0.19, 0.75, 6.4, 7.6, 8.4], "optB88-vdW": [0.32, 0.84, 5.5, 6.8, 7.8], "RPBE": [0.29, 0.81, 5.8, 7.1, 8.0], "bonds_at_the_saddle": "C–H 1.63 Å", "log10_prefactor": 14.2}, {"step": "CCHC* → CHC* + C*", "times": "3", "rev-vdW-DF2": [-0.02, 1.13, 2.1, 4.2, 5.6], "r²SCAN+rVV10": [-0.18, 1.13, 2.2, 4.2, 5.6], "optB88-vdW": [0.04, 1.13, 2.2, 4.2, 5.6], "RPBE": [0.07, 1.18, 1.6, 3.7, 5.2], "bonds_at_the_saddle": "C–C 2.15 Å", "log10_prefactor": 14.1}, {"step": "CHC* → CH* + C*", "times": "4", "rev-vdW-DF2": [-0.45, 0.87, 3.6, 5.2, 6.3], "r²SCAN+rVV10": [-0.57, 0.85, 3.9, 5.4, 6.5], "optB88-vdW": [-0.45, 0.86, 3.7, 5.2, 6.3], "RPBE": [-0.42, 0.87, 3.6, 5.1, 6.3], "bonds_at_the_saddle": "C–C 2.29 Å", "log10_prefactor": 12.8}, {"step": "H2O* → H2O(g)", "times": "44", "values": "as above"}, {"step": "CH* → C* + H*", "times": "4", "rev-vdW-DF2": [0.28, 1.03, 3.5, 5.2, 6.4], "r²SCAN+rVV10": [0.17, 0.98, 3.9, 5.6, 6.8], "optB88-vdW": [0.35, 1.09, 2.8, 4.6, 5.9], "RPBE": [0.37, 1.1, 2.7, 4.5, 5.9], "bonds_at_the_saddle": "C–H 1.61 Å", "log10_prefactor": 14.2}, {"step": "C* + O* → CO*", "times": "12", "rev-vdW-DF2": [-0.96, 1.84, -6.1, -2.7, -0.3], "r²SCAN+rVV10": [-0.79, 2.03, -8.2, -4.4, -1.8], "optB88-vdW": [-1.0, 1.84, -6.1, -2.7, -0.3], "RPBE": [-1.24, 1.8, -5.7, -2.4, 0.0], "bonds_at_the_saddle": "C–O 1.86 Å", "log10_prefactor": 13.5}, {"step": "CO* + O* → CO2*", "times": "15", "rev-vdW-DF2": [0.95, 1.43, -2.1, 0.6, 2.5], "r²SCAN+rVV10": [1.12, 1.54, -3.2, -0.3, 1.7], "optB88-vdW": [0.86, 1.39, -1.6, 1.0, 2.9], "RPBE": [0.38, 1.36, -1.2, 1.3, 3.1], "bonds_at_the_saddle": "O–C 1.78 Å", "log10_prefactor": 13.2}, {"step": "CO2* → CO2(g)", "times": "15", "rev-vdW-DF2": [0.17, 0.17, 12.3, 12.4, 12.5], "r²SCAN+rVV10": [0.27, 0.27, 11.3, 11.6, 11.8], "optB88-vdW": [0.23, 0.23, 11.7, 11.9, 12.1], "RPBE": [-0.11, 0.0, 13.0, 13.1, 13.1], "log10_prefactor": 14.0}, {"step": "H* + O* → OH*", "times": "7", "values": "as above"}]}]}, "competing_reactions": {"fastest_steps_of_each_reactant_and_ligand": {"Rh(EtCp)(cod)*": [{"step": "Rh(EtCp)(cod)* → Rh(cyclo[C(CHCH3)CHCHCHCH])(cod)* + H*", "values": "as above"}, {"step": "Rh(EtCp)(cod)* → Rh(cyclo[CH2CH2CHCHCH2CHCHCH])(EtCp)* + H*", "rev-vdW-DF2": [-1.77, 0.65, 7.1, 8.1, 8.8], "r²SCAN+rVV10": [-2.12, 0.65, 7.1, 8.1, 8.8], "optB88-vdW": [-1.59, 0.65, 7.0, 8.0, 8.7], "RPBE": [-0.25, 0.82, 5.3, 6.6, 7.5], "bonds_at_the_saddle": "C–H 1.57 Å", "log10_prefactor": 13.8}, {"step": "Rh(EtCp)(cod)* → Rh(cod)* + (EtCp)*", "note": "Its top isn't a converged saddle, but is held where a learned potential's was.", "rev-vdW-DF2": [-2.12, 0.65, 5.8, 6.9, 7.8], "r²SCAN+rVV10": [-2.32, 0.65, 5.7, 6.9, 7.7], "optB88-vdW": [-2.09, 0.7, 5.2, 6.5, 7.4], "RPBE": [-1.4, 0.75, 4.7, 6.0, 7.0], "log10_prefactor": 12.6}, {"step": "Rh(EtCp)(cod)* → Rh(EtCp)(cod)(g)", "rev-vdW-DF2": [1.56, 1.56, 1.2, 4.0, 6.0], "r²SCAN+rVV10": [1.96, 1.96, -3.0, 0.5, 3.0], "optB88-vdW": [1.63, 1.63, 0.5, 3.5, 5.5], "RPBE": [-0.37, 0.0, 13.0, 13.1, 13.1], "log10_prefactor": 17.8}], "H2O2*": [{"step": "H2O2* → 2 OH*", "values": "as above"}, {"step": "H2O2* → H2O2(g)", "rev-vdW-DF2": [0.63, 0.63, 9.1, 10.2, 10.9], "r²SCAN+rVV10": [0.79, 0.79, 7.4, 8.8, 9.7], "optB88-vdW": [0.66, 0.66, 8.9, 9.9, 10.7], "RPBE": [0.07, 0.07, 13.0, 13.1, 13.1], "log10_prefactor": 15.7}, {"step": "H2O2* → OOH* + H*", "note": "Its top isn't a converged saddle, but is held where a learned potential's was. In DFT further bonds parted beyond its top.", "rev-vdW-DF2": [-0.26, 9.1, 9.6, 10.0], "r²SCAN+rVV10": [-0.25, 0.42, 9.2, 9.7, 10.0], "optB88-vdW": [-0.24, 0.48, 8.6, 9.2, 9.6], "RPBE": [-0.1, 0.68, 6.5, 7.4, 8.1], "log10_prefactor": 13.4}], "(EtCp)*": [{"step": "(EtCp)* → cyclo[C(CHCH3)CHCHCHCH]* + H*", "rev-vdW-DF2": [-0.46, 0.34, 10.3, 10.8, 11.2], "r²SCAN+rVV10": [-0.56, 0.31, 10.7, 11.1, 11.4], "optB88-vdW": [-0.39, 9.4, 10.1, 10.5], "RPBE": [-0.27, 0.48, 8.9, 9.7, 10.2], "bonds_at_the_saddle": "C–H 1.42 Å", "log10_prefactor": 13.8}, {"step": "(EtCp)* + O* → cyclo[C(CHCH3)CHCHCHCH]* + OH*", "rev-vdW-DF2": [-0.17, 1.08, 2.7, 4.5, 5.8], "r²SCAN+rVV10": [-0.27, 1.16, 1.8, 3.8, 5.2], "optB88-vdW": [-0.14, 1.08, 2.7, 4.5, 5.8], "RPBE": [0.03, 1.02, 3.3, 5.0, 6.2], "bonds_at_the_saddle": "C–H 1.44 Å, H–O 1.14 Å", "log10_prefactor": 14.0}], "cod*": [{"step": "cod* → cyclo[CH2CH2CHCHCH2CHCHCH]* + H*", "rev-vdW-DF2": [-0.63, 0.23, 11.5, 11.7, 11.9], "r²SCAN+rVV10": [-0.7, 0.22, 11.5, 11.7, 11.9], "optB88-vdW": [-0.54, 0.31, 10.6, 11.0, 11.3], "RPBE": [-0.46, 0.35, 10.1, 10.6, 11.0], "bonds_at_the_saddle": "C–H 1.33 Å", "log10_prefactor": 13.7}, {"step": "cod* + O* → cyclo[CH2CH2CHCHCH2CHCHCH]* + OH*", "rev-vdW-DF2": [-0.34, 1.02, 3.6, 5.3, 6.5], "r²SCAN+rVV10": [-0.41, 1.09, 2.9, 4.7, 6.0], "optB88-vdW": [-0.29, 1.12, 2.6, 4.4, 5.8], "RPBE": [-0.16, 1.18, 1.9, 3.9, 5.3], "bonds_at_the_saddle": "C–H 1.42 Å, H–O 1.44 Å", "log10_prefactor": 14.3}, {"step": "cod* → cod(g)", "rev-vdW-DF2": [2.06, 2.06, -3.5, 0.4, 3.1], "r²SCAN+rVV10": [2.57, 2.57, -9.0, -4.1, -0.8], "optB88-vdW": [1.95, 1.95, -2.3, 1.3, 3.9], "RPBE": [-0.06, 0.0, 13.0, 13.1, 13.1], "log10_prefactor": 18.5}]}, "the_precursor_alone": {"about": "One dose and purge of the precursor on the clean face at 400 °C, in rev-vdW-DF2's simulation.", "gases_given_off_less_taken_up_per_nm2": {"H2(g)": 8.6, "Rh(EtCp)(cod)(g)": -1.2}, "left_on_each_nm2": {"CCHCHC(C)CHC*": 1.5, "CCHCHCHC*": 0.98, "CCHCHC*": 0.88}, "one_of_its_routes": "Rh(EtCp)(cod)(g) → Rh(s) + CCHCHC(C)CHC* + 2 CCHCHC* + 7 H2(g)", "steps": [{"step": "Rh(EtCp)(cod)(g) → Rh(EtCp)(cod)*", "values": "as above"}, {"step": "Rh(EtCp)(cod)* → Rh(cyclo[C(CHCH3)CHCHCHCH])(cod)* + H*", "values": "as above"}, {"step": "Rh(cyclo[C(CHCH3)CHCHCHCH])(cod)* → Rh(cod)* + cyclo[C(CHCH3)CHCHCHCH]*", "values": "as above"}, {"step": "Rh(cod)* → Rh(cyclo[CH2CH2CHCHCH2CHCHCH])* + H*", "values": "as above"}, {"step": "Rh(cyclo[CH2CH2CHCHCH2CHCHCH])* → Rh* + cyclo[CH2CH2CHCHCH2CHCHCH]*", "values": "as above"}, {"step": "cyclo[CH2CH2CHCHCH2CHCHCH]* → cyclo[CH2CHCHCHCH2CHCHCH]* + H*", "values": "as above"}, {"step": "cyclo[CH2CHCHCHCH2CHCHCH]* → cyclo[CCHCH2CHCHCHCH2CH]* + H*", "values": "as above"}, {"step": "cyclo[CCHCH2CHCHCHCH2CH]* → cyclo[CCCH2CHCHCHCH2CH]* + H*", "values": "as above"}, {"step": "cyclo[CCCH2CHCHCHCH2CH]* → cyclo[CCCH2CHCHCCH2CH]* + H*", "values": "as above"}, {"step": "cyclo[CCCH2CHCHCCH2CH]* → cyclo[CCCH2CHCHCCHCH]* + H*", "values": "as above"}, {"step": "cyclo[CCCH2CHCHCCHCH]* → cyclo[CCCHCHCCHCHCH]* + H*", "values": "as above"}, {"step": "cyclo[CCCHCHCCHCHCH]* → CCHCHCHCCHCHC*", "values": "as above"}, {"step": "cyclo[C(CHCH3)CHCHCHCH]* → cyclo[C(CHCH2)CHCHCHCH]* + H*", "values": "as above"}, {"step": "cyclo[C(CHCH2)CHCHCHCH]* → cyclo[C(CHCH)CHCHCHCH]* + H*", "values": "as above"}, {"step": "cyclo[C(CHCH)CHCHCHCH]* → cyclo[C(CHC)CHCHCHCH]* + H*", "values": "as above"}, {"step": "CCHCHCHCCHCHC* → CHCHCHC* + CCHCHC*", "values": "as above"}, {"step": "cyclo[C(CHC)CHCHCHCH]* → CHCHCHC(CH)CHC*", "values": "as above"}, {"step": "CHCHCHC(CH)CHC* → CCHCHC(CH)CHC* + H*", "values": "as above"}, {"step": "CCHCHC(CH)CHC* → CCHCHC(C)CHC* + H*", "values": "as above"}, {"step": "CHCHCHC* → CCHCHC* + H*", "values": "as above"}, {"step": "2 H* → H2*, with no saddle by assumption", "times": "7", "note": "Many starts of H2* fell apart as they relaxed on the learned potential PET-MAD, so the simulation lets it split and rejoin with no saddle, beside any path that has one. DFT didn't test that.", "reaction_energy_eV": {"rev-vdW-DF2": 0.57, "r²SCAN+rVV10": 0.62, "optB88-vdW": 0.53, "RPBE": 0.53}}, {"step": "H2* → H2(g)", "times": "7", "rev-vdW-DF2": [0.47, 0.47, 9.4, 10.2, 10.7], "r²SCAN+rVV10": [0.65, 0.65, 7.4, 8.6, 9.3], "optB88-vdW": [0.39, 0.39, 10.3, 10.9, 11.3], "RPBE": [0.22, 0.22, 12.0, 12.3, 12.6], "log10_prefactor": 14.3}, {"step": "Rh* → Rh(s)", "values": "as above"}]}, "by_thermodynamics": {"about": "Each reactant's most favourable overall reaction by itself or with the film, whatever its rate, among the calculated solids and this network's gases, by rev-vdW-DF2's free energy at 300 °C.", "Rh(EtCp)(cod)": {"reaction": "Rh(EtCp)(cod)(g) → Rh(s) + 39/4 C(s) + 21/4 CH4(g)", "electronic energy, and free energy at 200, 300 and 400 °C with each gas at 1 bar, in eV": {"rev-vdW-DF2": [-5.4, -8.44, -9.0, -9.54], "r²SCAN+rVV10": [-5.55, -8.59, -9.15, -9.69], "optB88-vdW": [-5.59, -8.63, -9.19, -9.73], "RPBE": [-4.87, -7.9, -8.46, -9.0]}, "agreement": "The functionals agree on the sign at 300 °C, where they differ by up to 0.73 eV, or 8% of its mean size."}, "H2O2": {"reaction": "1/2 Rh(s) + H2O2(g) → 1/2 RhO2(s) + H2O(g)", "electronic energy, and free energy at 200, 300 and 400 °C with each gas at 1 bar, in eV": {"rev-vdW-DF2": [-2.43, -2.3, -2.27, -2.24], "r²SCAN+rVV10": [-2.66, -2.53, -2.5, -2.47], "optB88-vdW": [-2.54, -2.41, -2.38, -2.35], "RPBE": [-2.05, -1.92, -1.89, -1.86]}, "agreement": "The functionals agree on the sign at 300 °C, where they differ by up to 0.61 eV, or 27% of its mean size."}}, "decomposition_in_the_gas": {"method": "Single points in Gaussian bases in our DFT code, on PBE0-D3(BJ) structures, for the single steps that a search with the learned potential OrbMol-v2 found likeliest. Saddles have transition-state theory's rates, and bonds that break without one a ceiling, from rejoining at every collision. The rates are for 10 Pa of the vapour in 100 Pa of N2, and are forward ones alone, so less is lost where the products rejoin. Surfaces, chains and routes of several steps aren't counted, and can be far faster. Against 5 measured rates of silanes' and aluminium alkyls' eliminations at high pressure, the rates were off by a mean factor of 18.1 in ωB97M-V, 19.8 in PBE0-D3(BJ) and 86.0 in r²SCAN-D4. As free-energy barriers, in ωB97M-V, 8 differences between them of over 0.2 eV (0.68 on average) were 29% off, and 100% had the right sign. So ωB97M-V missed our pass mark (tenfold, with differences under 50% off and 85% right in sign). No transition metal's rate was checked, nor the slowing at low pressure. These rates aren't in the simulation.", "Rh(EtCp)(cod)": {"fastest_at_400_°C": "Rh(EtCp)(cod) → Rh(EtCp) + cod", "doubts": ["A cyclic diene can pass its hydrogens to the metal and on to another ligand, or lose them as H2, in several steps, which the total lacks.", "Some of these results are doubtful; see the notes after them."], "log10 of a ceiling on the calculated channels' forward rate per second at 200, 300 and 400 °C": {"ωB97M-V": [-15.5, -9.0, -4.5], "PBE0-D3(BJ)": [-16.2, -10.0, -5.5], "r²SCAN-D4": [-12.9, -7.2, -3.3], "ωB97M(2)": [-18.1, -11.7, -7.0]}, "notes_on_the_results": {"doubts": ["The fastest channel, Rh(EtCp)(cod) → Rh(EtCp) + cod, needs a change of spin, so its real rate may be lower by many powers of ten.", "ωB97M-V's energy of Rh(EtCp)(cod) → Rh(EtCp) + cod is 54 kJ/mol below CCSD(T)'s 402 (both electronic), so the main value is unsure."]}}, "H2O2": {"fastest_at_400_°C": "H2O2 → 2 OH", "doubts": ["The total lacks H2O2 → H2 + O2, which has no rate but may be faster."], "log10 of a ceiling on the calculated channels' forward rate per second at 200, 300 and 400 °C": {"ωB97M-V": [-11.9, -8.1, -5.5], "PBE0-D3(BJ)": [-11.1, -7.5, -4.9], "r²SCAN-D4": [-10.5, -7.0, -4.5], "ωB97M(2)": [-12.1, -8.3, -5.6], "CCSD(T)": [-11.5, -7.8, -5.2]}}}}, "simulated_growth": {"about": "Simulated every 25 °C. Growth is the metal's atoms a nm² in the last cycle, and counts from 0.15. It's unlimited, as in chemical vapour deposition, if it's over 30 or if a dose of the precursor by itself still deposits over a quarter as much after 200 to 1,900 s of it, on the shared steps, which lack any traps or routes that this cycle's add. That deposit may then still be changing, by tenfold or more. What one reactant deposits otherwise is named at about that share, and etching is a net loss of the metal. Such rates assume an endless supply of gas. Self-limited growth needn't be saturated, since the cycle may clear the residues that stop a reactant by itself. A window is where growth is self-limited, the metal's share of the deposit is within 9 at.% of the film's, the precursor doesn't go on depositing with its residues, and no foreign solid is named. One is named only if it's favoured at the end of every dose (in unlimited growth, of the precursor's), among the elements and the incomplete set of compounds, nearly all binary, that were calculated. The face also has to hold over one atom a nm² of each of its foreign elements, even if only in whole ligands, so a solid may be favoured within a window too. Of several, the one that gains most for each of its atoms is named, though another may be more stable. All four functionals put every checked deposition from a halide, a carbonyl or RuO4 too far uphill, by about half of its enthalpy's mean size, so a lack of growth, or etching, may be false even where they agree.", "doubt": "The precursor's carbon has no sink in the model's main runs, so any that stays shuts the face, and limits the growth by assumption. A lack of deposition by the precursor alone, or a window's upper end, is therefore no sign that it's stable. In the other limit, if its carbon can also become graphite with no barrier, which may be too easy, the precursor alone first goes on depositing at 325 °C in rev-vdW-DF2. Only bare C atoms and chains become graphite, so any other fragments can jam the face, and delay that by over 100 K. At 225 °C in r²SCAN+rVV10 the cycles don't settle, but swing, and their mean is given. Such swings need the model's uniform layer, and may not be real. Whether rev-vdW-DF2 has a window rests on which adsorbates are assumed to crowd each other.", "rev-vdW-DF2": {"outcomes": {"50 to 150 °C": "no growth of Rh, with solid C favoured", "175 to 200 °C": "self-limited growth, with solid C favoured", "225 to 650 °C": "self-limited growth"}, "°C": [100, 150, 200, 250, 300, 350, 400], "Rh in a cycle": [0, 0.091, 1.2, 1.3, 1.3, 1.4, 1.5], "Rh from the precursor alone, with no sink for its carbon": [0, 0, 0, 0, 0, 0, 0], "Rh from the precursor alone, if its residues can form solids, and its carbon graphite, with no barrier": [0, 0, 0, 0.0077, 0, 1.5, 2.5], "C left in broken ligands by its first dose": [17, 21, 21, 20, 20, 19, 19], "at_150_°C_where_the_cycles_give_no_growth": {"left_on_each_nm2": {"O*": 8.0, "CCHCHC*": 2.6, "CCHC*": 0.32}, "most_limiting_step": "CCHCHC* + O* → CCHCHCO*, in the dose and purge of H2O2. Its barrier on the bare face is 1.73 eV. Made ten times faster both ways, it raises the growth a few cycles later from 0.091 to 0.21, the most of 52 tried that pile up no residue. Over the last 20 of 200 more cycles the mean growth is 0.21 with that haste, and 0.091 without."}}, "r²SCAN+rVV10": {"outcomes": {"50 to 225 °C": "no growth of Rh, with solid C favoured", "250 °C": "self-limited growth, with solid C favoured", "275 to 650 °C": "self-limited growth"}, "°C": [100, 150, 200, 250, 300, 350, 400], "Rh in a cycle": [0, 0, 0, 0.59, 1.3, 1.3, 1.4], "Rh from the precursor alone, with no sink for its carbon": [0, 0, 0, 0, 0, 0, 0], "Rh from the precursor alone, if its residues can form solids, and its carbon graphite, with no barrier": [0, 0, 0, 0, 0, 1.1, 2.0], "where_the_layer_swings_from_cycle_to_cycle_so_that_the_last_ones'_mean_is_given": "225 °C", "C left in broken ligands by its first dose": [17, 22, 22, 21, 20, 20, 19], "at_225_°C_where_the_cycles_give_no_growth": {"left_on_each_nm2": {"O*": 8.0, "CCHCHC*": 3.7, "CCHC*": 0.17, "CCHCHCHC*": 0.17}}}, "optB88-vdW": {"outcomes": {"50 to 175 °C": "no growth of Rh, with solid C favoured", "200 °C": "self-limited growth, with solid C favoured", "225 to 650 °C": "self-limited growth"}, "°C": [100, 150, 200, 250, 300, 350, 400], "Rh in a cycle": [0, 0, 0.29, 1.3, 1.3, 1.5, 1.5], "Rh from the precursor alone, with no sink for its carbon": [0.017, 0, 0, 0, 0, 0, 0], "Rh from the precursor alone, if its residues can form solids, and its carbon graphite, with no barrier": [0.017, 0, 0, 0, 0, 1.3, 2.7], "C left in broken ligands by its first dose": [17, 19, 21, 20, 20, 19, 19], "at_175_°C_where_the_cycles_give_no_growth": {"left_on_each_nm2": {"O*": 9.3, "RhO(cod)*": 2.4, "CHCCH*": 0.059}, "most_limiting_step": "OOH* → O2* + H*, in the dose and purge of H2O2. Its barrier on the bare face is 0.45 eV. Made ten times faster both ways, it raises the growth a few cycles later from 4.8e-07 to 1.2e-05, the most of 6 tried that pile up no residue. Over the last 20 of 200 more cycles the mean growth is 5.2e-06 with that haste, and 4.7e-07 without."}}, "RPBE": {"outcomes": {"50 to 125 °C": "no growth of Rh", "150 to 300 °C": "no growth of Rh, with solid RhO2 favoured", "325 to 425 °C": "no growth of Rh", "450 to 650 °C": "etching"}, "°C": [100, 150, 200, 250, 300, 350, 400], "Rh in a cycle": [0, 0, 0, 0, 0, -0.022, -0.084], "Rh from the precursor alone, with no sink for its carbon": [0, 0, 0, 0, 0, 0, 0], "Rh from the precursor alone, if its residues can form solids, and its carbon graphite, with no barrier": [0, 0, 0, 0, 0, 0, 0], "C left in broken ligands by its first dose": [0, 0, 0, 0, 0, 0, 0], "at_400_°C_where_the_cycles_give_no_growth": {"left_on_each_nm2": {"O*": 7.9}}}, "rev-vdW-DF2, if every adsorbate crowds every other": {"50 to 250 °C": "no growth of Rh, with solid C favoured", "275 to 325 °C": "self-limited growth, with solid C favoured", "350 to 425 °C": "no growth of Rh, with solid RhO2 favoured", "450 to 650 °C": "self-limited growth"}}, "one_simulated_cycle": {"about": "Cycle 3 of rev-vdW-DF2's simulation at 325 °C, on each nm². Only the largest amounts are given.", "doses": [{"dose": "Rh(EtCp)(cod)", "gases_given_off_less_taken_up": {"H2(g)": 6.8, "H2O(g)": 2.7, "CO(g)": 1.4, "Rh(EtCp)(cod)(g)": -1.3, "CO2(g)": 1.2}, "left_after_its_purge": {"O*": 2.1, "CCHCHC*": 1.9, "CCHCHCHC*": 0.67, "CCHCHC(C)CHC*": 0.46, "CCHCHCHCCHC*": 0.35, "C*": 0.25}}, {"dose": "H2O2", "gases_given_off_less_taken_up": {"H2O(g)": 110, "H2O2(g)": -110, "O2(g)": 34, "CO2(g)": 17, "H2(g)": 1.9}, "left_after_its_purge": {"O*": 8.6}}]}, "simulated_window_up_to_400_°C": {"rev-vdW-DF2": "225 to 400 °C", "r²SCAN+rVV10": "275 to 400 °C", "optB88-vdW": "225 to 400 °C", "RPBE": "none", "agreement": "The functionals disagree on whether there is one.", "rev-vdW-DF2, if every adsorbate crowds every other": "none", "rev-vdW-DF2, if the steps whose tops weren't found have no barrier": "225 to 400 °C", "what the precursor's own deposition leaves of each window if its carbon can also become graphite with no barrier": {"rev-vdW-DF2": "225 to 300 °C", "r²SCAN+rVV10": "275 to 325 °C", "optB88-vdW": "225 to 325 °C"}, "caveat": "Within rev-vdW-DF2's window, a long dose of the precursor by itself favours solid C. It might go on decomposing on that solid, which the model can't show, so a real window may end far lower.", "solids_within_a_cycle": "At 325 °C rev-vdW-DF2 favours solid C after Rh(EtCp)(cod), by 0.75 eV an atom; and RhO2 after H2O2, by 0.10 eV an atom. The model keeps such atoms on top, for another dose to remove, so a real film may be less pure, or that solid.", "self-limited growth, without the window's other conditions": {"rev-vdW-DF2": "175 to 400 °C", "r²SCAN+rVV10": "250 to 400 °C", "optB88-vdW": "200 to 400 °C", "RPBE": "none"}}}